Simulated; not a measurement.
{"formula": "TbPO4", "space_group": "I4_1/amd", "property": "how the gap and the moments change with volume and pressure", "method": {"name": "a calculation under pressure, starting from the crystal as relaxed in LAK", "program": "VASP 6.6.1", "run_in": "LAK", "as_run": ["VASP calculated the response to pressure, in LAK."], "in_general": "The crystal is held at 2% less and more volume, or 1% if its gap is narrow, with its shape and atoms relaxed, in the ground state's own method and magnetic order. The gap is that method's own, and not a hybrid's. No slope counts where the two sides differ widely, as when another band edge or spin state takes over. Our DFT code or VASP gives each cell's forces, stress, moments and levels. Our DFT code relaxes the atoms, and our own scripts do so for VASP, whose stress they correct for its cutoff. They also choose the cells and take differences.", "caveats": ["Our PAW files hold the 4f electrons of Tb in the core, as those of a trivalent ion, so its 4f moments and levels are left out unless a method treats that shell by name."]}, "values": {"gap's_slope_with_the_logarithm_of_the_volume_in_eV": -5.47, "gap's_slope_with_pressure_in_meV_per_GPa": 36.7, "least_direct_gap's_slope_with_the_logarithm_of_the_volume_in_eV": -8.51, "growth_of_the_moments_for_1%_more_volume_in_%": null, "bulk_modulus_under_hydrostatic_pressure_in_GPa": 149}, "structure": {"origin_choice": 2, "cell": {"a": 6.948, "c": 6.082}, "sites": [["Tb", "4a", 0, 0.75, 0.125], ["P", "4b", 0, 0.25, 0.375], ["O", "16h", 0, 0.0764, 0.2175]], "relaxed_in": "LAK", "starting_structure": "a measured one from the Crystallography Open Database"}, "notes_on_the_results": {"notes": ["VASP calculated the response to pressure, in LAK.", "Under pressure: with 2% less and more volume (steps of 0.02 in ln V), and the shape and atoms relaxed, the pressure changes by +3.14 and −2.81 GPa, which is a bulk modulus of 149 GPa. Each 1% of volume changes a by 0.42% and c by 0.15%.", "The LAK gap changes by +109 meV when squeezed and by −109 meV when stretched, so dE/d ln V is −5.47 eV and dE/dP is 36.7 meV per GPa.", "The least direct gap changes by +168 meV when squeezed and by −172 meV when stretched, so its dE/d ln V is −8.51 eV and its dE/dP is 57.2 meV per GPa."]}, "run_times": {"this_calculation": ["The learned potential PET-OMat, finite-difference Hessian to precondition DFT's relaxation, 5 runs (12 atoms): 9 to 13 s each on 4 vCPUs (Intel Xeon), summing to 57 s.", "VASP, LAK relaxation in a fixed cell, 5 runs (12 atoms, 256 k-points): from 82 s (1 step) to 3.0 min (3 steps) on 16 vCPUs (AMD EPYC), summing to 11 min.", "VASP, LAK single point with band energies, 3 runs (12 atoms, 4×4×4 k-mesh, bands at 40 k-points): 4.3 to 4.4 min each on 4 vCPUs (AMD EPYC), summing to 13 min.", "Together these used 3.9 vCPU-hours."]}}